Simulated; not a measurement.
{"formula": "CsK3Br4", "space_group": "Cmmm", "property": "refractive index and optical absorption", "method": {"name": "r²SCAN+rVV10 by independent particles, moved to HSE06's gap, without excitons, local fields, phonons or spin–orbit coupling", "program": "dft", "known_error": "In our tests on 54 crystals with direct gaps over 1.2 eV, it missed the refractive index measured below the gap by 3% on average, while Abbe numbers were about a quarter too high, and absorption near the edge was often only half the measured."}, "notes": ["The onsets rest on HSE06's gap, which is too narrow in such halides, and leave out excitons, which lower a real edge and so take back part of that error. In our tests on five, that gap lay from 1.5 eV under the measured edge of absorption to 0.3 above it.", "The remaining notes are on the crystal's structure and ground state.", "The gap of a halide in r²SCAN+rVV10 is typically 25 to 35% too narrow, by our tests."], "caution": "Some of these results are doubtful; see the notes after them.", "structure": {"cell": {"a": 9.562, "b": 13.461, "c": 4.733}, "sites": [["Cs", "2a", 0, 0, 0], ["K", "2b", 0.5, 0, 0], ["K", "4f", 0.25, 0.25, 0.5], ["Br", "4h", 0.2697, 0, 0.5], ["Br", "4i", 0, 0.2594, 0]], "relaxed_in": "r²SCAN+rVV10", "starting_structure": "a calculated one from the Alexandria database"}, "values": {"refractive_index_at_long_wavelengths": 1.62, "electronic_permittivity": 2.61, "refractive_index_at_589_nm": 1.64, "birefringence_at_long_wavelengths": 0.002, "birefringence_at_589_nm": 0.002, "abbe_number": 38, "onset_of_direct_absorption_at_1_per_μm_eV": 5.56, "onset_above_band_gap_eV": 0.04, "onset_of_direct_absorption_at_10_per_μm_eV": 6.38, "direct_absorption_at_589_nm_per_μm": 0, "efficiency_of_an_ideal_solar_cell_0.5_μm_thick_by_direct_absorption_percent": 0.0}, "ground_state": {"method": "r²SCAN+rVV10", "program": "dft", "energy_above_hull_meV_per_atom": 27, "magnetic_order": "none"}, "notes_on_the_results": {"notes": ["Every transition is moved up by 0.65 eV, which makes the least direct gap 5.51 eV, as in HSE06. That is also its band gap.", "The transition across r²SCAN+rVV10's least direct gap, at Γ, is allowed: its Kane energy 2|p|²/m is 1.89 eV, as a mean over polarisations (5.7 along a, 0.00 along b and 0.00 along c). Another strong transition lies only 0.04 eV higher, and isn't counted.", "The polarisations' onsets lie close together: their spread, from where one reaches 1 per μm to where all do, is 0.04 eV.", "Up to 13 eV, the mean ε₂, smoothed by 0.1 eV, has peaks of 3.6 at 8.1 eV and 3.8 at 10.5 eV.", "Spin–orbit coupling, which is left out, narrows the least direct gap by 0.16 eV, and may move the onsets by as much."]}, "run_times": {"this_property": ["HSE06 single point with band energies (8 atoms, 16 k-points, bands at 1 k-point): 4 s on 16 vCPUs (AMD EPYC).", "r²SCAN+rVV10 single point with independent-particle optics (8 atoms, 54 k-points, 84 bands, k·p interpolation between the k-points): 45 s on 4 vCPUs (Intel Xeon).", "r²SCAN+rVV10 single point with independent-particle optics (8 atoms, 54 k-points, 1 k-point for the optics, 28 empty bands): 22 s on 4 vCPUs (Intel Xeon).", "Together these used 5.5 vCPU-minutes."]}}